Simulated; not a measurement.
{"material": "HfSi on BP(001)", "family": "semiconductors under one contact", "design": {"semiconductor": "BP", "face": "(001)", "contact": "HfSi"}, "name": "HfSi on BP(001)", "semiconductor": "BP", "semiconductor_face": "(001)", "contact": "HfSi", "contact_structure": "FeB type", "contact_space_group": "Pnma", "spin": "none, so any magnetic order is left out", "terminating_element": null, "segregated_element": null, "method": "Periodic cells of alternating semiconductor and contact, each with two interfaces and its own orientation of the contact, which takes the strain. The learned potential PET-MAD chose each cell's endings and arrangement. Our DFT code then relaxed all but the semiconductor's middle in r²SCAN (PAW, 480 eV). A barrier joins r²SCAN's Fermi level to the bulk's HSE06 band edges through the electrostatic potential in that middle, with spin–orbit coupling in the valence edge. It and the interface energy are means of the cell's two interfaces. The interface energy is against the bulk semiconductor and the strained contact, whose strain energy is the learned potential's, at the chemical potentials given, which are in the middle of any range that is left free, and against the pure element for any added atoms. That with no reservoir has each cell at the potentials that favour it least, of those that the two crystals allow. A relaxation has settled once its forces are under 0.12 eV/Å and the next step promises under 0.03 eV, or once they are under 0.35 eV/Å and two steps have gained under 0.03 eV.", "check_against_measurements": {"summary": "The calculated electron barriers were compared with 84 published values, for cleanly laid metals and a few silicides on 16 semiconductors, and their difference between two semiconductors under one contact was 0.42 eV off (root mean square), or 0.38 eV without two partly finished cases. Diamond, SiC, GaN and ZnO were then set aside, as their barriers had been 0.6 to 1.2 eV off in separate checks of changing the contact, and on the other eleven it was 0.30 eV off, against 0.58 eV for predicting none, with barriers that were 0.16 eV too low on average, and nearly 0.4 eV on ZnS, ZnTe and CdTe. The difference between two contacts on one III–V crystal was worse than predicting none, and so was that between two nitrides or other such compounds on Si or Ge. On Ge, counting a later comparison, six of the seven contacts that were calculated under 0.35 eV measure 0.49 to 0.60. The ordered alloys, InAs, GaSb, AlSb, AlP, BP, BAs, BeTe, CdSe, the polar faces of CdS, compound contacts on any of these but Si and Ge, hole barriers, interface energies and the effect of changing the face are unchecked.", "properties": {"electron barrier": {"bar": "missed, with an error in a change of 0.42 eV, against a bar of 0.40 and 1.50 for predicting no change, once two partly finished cases are counted", "least_change_taken_as_resolved": "0.45 eV"}}, "failed": {"a barrier's change between two contacts on one III–V crystal": "an error in a change of 0.22 eV, against a bar of 0.40 and 0.17 for predicting no change", "a barrier's change between two nitrides or other such compounds on Si or Ge": "an error in a change of 0.36 eV, against a bar of 0.40 and 0.26 for predicting no change"}}, "notes": ["every interface is clean and at 0 K; the search lets the outer 3 to 4 Å of each crystal mix, which for a reactive metal can take up most or all of the contact, as that may be only 11 Å thick", "the search is short and can miss the lowest arrangement, and the barriers have no image lowering or band bending", "the k-mesh is shifted to leave out the zone's centre, so states at a band's very edge aren't sampled; a negative barrier means that the Fermi level lies in the band, and its size is rough", "VASP supplied the band edges' small steps from the k-mesh to the true extrema, and the spin–orbit shift"], "caution": "Some of these results are doubtful; see the notes after them.", "electron_barrier_eV": 0.96, "hole_barrier_eV": 0.99, "hse06_band_gap_eV": 1.95, "interface_energy_J_per_m2": 1.47, "interface_energy_with_no_reservoir_J_per_m2": 2.31, "values_are": "means over the cells", "cells_without_a_result": 0, "barrier_standard_error_eV": 0.11, "barrier_standard_error_is": "from the difference between a cell's two interfaces", "chemical_potentials_against_the_elements_eV": {"B": -0.48, "P": -0.48, "Hf": -0.86, "Si": -0.86}, "cells": [{"contact_face": "(100)", "contact_strains_percent": [4.9, -0.7], "area_angstrom2": 61.6, "formula": "B54Hf24P59Si18", "electron_barrier_eV": 0.97, "hole_barrier_eV": 0.97, "interface_energy_J_per_m2": 1.41, "rough_electron_barriers_at_the_semiconductors_upper_and_lower_faces_from_the_field_in_its_middle_eV": [0.69, 1.25], "k_mesh": [4, 4, 1], "largest_force_eV_per_angstrom": 0.039, "relaxation_settled": true, "thickest_mixed_layer_angstrom": 0.0, "contact_atoms": 42, "contact_atoms_over_3.6_angstrom_from_the_semiconductors": 25, "structure_from_the_learned_potential": {"lattice_angstrom": [[6.409, 0.0, 0.0], [0.0, 9.614, 0.0], [-0.27, -0.667, 34.101]], "species": ["Si", "Si", "Si", "Si", "Si", "Si", "Hf", "Hf", "Hf", "Hf", "Hf", "Hf", "P", "P", "P", "P", "P", "B", "B", "B", "B", "B", "B", "P", "P", "P", "P", "P", "P", "B", "B", "B", "B", "B", "B", "P", "P", "P", "P", "P", "P", "B", "B", "B", "B", "B", "B", "P", "P", "P", "P", "P", "P", "B", "B", "B", "B", "B", "B", "P", "P", "P", "P", "P", "P", "B", "B", "B", "B", "B", "B", "P", "P", "P", "P", "P", "P", "B", "B", "B", "B", "B", "B", "P", "P", "P", "P", "P", "P", "B", "B", "B", "B", "B", "B", "P", "P", "P", "P", "P", "P", "B", "B", "B", "B", "B", "B", "P", "P", "P", "P", "P", "P", "B", "B", "B", "B", "B", "B", "P", "P", "P", "P", "P", "P", "Hf", "Hf", "Hf", "Hf", "Hf", "Hf", "Si", "Si", "Si", "Si", "Si", "Si", "Hf", "Hf", "Hf", "Hf", "Hf", "Hf", "Si", "Si", "Si", "Si", "Si", "Si", "Hf", "Hf", "Hf", "Hf", "Hf", "Hf"], "cartesian_positions_angstrom": [[3.977, 5.42, -13.819], [1.781, 8.667, -13.834], [6.075, 2.272, -13.76], [5.974, 9.366, -13.366], [3.848, 2.896, -13.234], [1.725, 6.228, -13.168], [3.92, 7.807, -12.449], [1.766, 1.455, -12.363], [6.07, 4.57, -12.174], [3.017, 4.639, -11.362], [4.886, 1.006, -11.338], [0.5, 8.176, -11.199], [2.772, 9.384, -10.701], [4.871, 6.423, -10.376], [1.46, 2.964, -10.246], [4.855, 3.19, -10.134], [1.642, 6.305, -10.042], [5.743, 9.614, -9.139], [3.163, 3.228, -9.086], [6.392, 6.378, -9.031], [3.287, 6.389, -9.025], [3.782, 0.017, -9.029], [6.392, 3.225, -8.979], [6.348, 8.062, -8.005], [6.33, 1.547, -7.977], [3.228, 1.591, -7.97], [3.307, 8.038, -7.958], [3.221, 4.798, -7.892], [-0.002, 4.805, -7.883], [1.613, 8.067, -6.897], [1.58, 1.558, -6.87], [1.607, 4.827, -6.784], [4.791, 1.627, -6.77], [4.812, 4.787, -6.756], [4.825, 7.984, -6.756], [1.597, 3.186, -5.697], [1.605, 6.448, -5.699], [1.606, 0.002, -5.691], [4.809, 3.196, -5.636], [4.814, 6.401, -5.642], [4.804, 0.0, -5.662], [3.201, -0.002, -4.535], [3.195, 3.198, -4.532], [3.2, 6.419, -4.534], [6.414, 0.001, -4.538], [6.417, 3.201, -4.529], [6.421, 6.414, -4.532], [3.205, 1.602, -3.399], [3.205, 4.807, -3.399], [3.205, 8.012, -3.399], [6.409, 1.602, -3.399], [6.409, 4.807, -3.399], [6.409, 8.012, -3.399], [4.807, 8.012, -2.266], [4.807, 1.602, -2.266], [4.807, 4.807, -2.266], [1.602, 8.012, -2.266], [1.602, 1.602, -2.266], [1.602, 4.807, -2.266], [4.807, 9.614, -1.133], [4.807, 3.205, -1.133], [4.807, 6.409, -1.133], [1.602, 9.614, -1.133], [1.602, 3.205, -1.133], [1.602, 6.409, -1.133], [0.0, 6.409, 0.0], [0.0, 0.0, 0.0], [0.0, 3.205, 0.0], [3.205, 6.409, 0.0], [3.205, 0.0, 0.0], [3.205, 3.205, 0.0], [0.0, 8.012, 1.133], [0.0, 1.602, 1.133], [0.0, 4.807, 1.133], [3.205, 8.012, 1.133], [3.205, 1.602, 1.133], [3.205, 4.807, 1.133], [1.602, 4.807, 2.266], [1.602, 8.012, 2.266], [1.602, 1.602, 2.266], [4.807, 4.807, 2.266], [4.807, 8.012, 2.266], [4.807, 1.602, 2.266], [1.602, 6.409, 3.399], [1.602, 0.0, 3.399], [1.602, 3.205, 3.399], [4.807, 6.409, 3.399], [4.807, 0.0, 3.399], [4.807, 3.205, 3.399], [3.197, 3.203, 4.534], [3.203, 6.42, 4.532], [3.205, 0.001, 4.538], [0.008, 3.202, 4.534], [-0.0, 6.41, 4.539], [0.001, -0.008, 4.53], [3.196, 4.816, 5.65], [3.202, 8.017, 5.685], [3.199, 1.6, 5.676], [0.004, 4.804, 5.67], [-0.002, 8.012, 5.68], [0.007, 1.589, 5.654], [4.787, 4.795, 6.77], [4.826, 1.612, 6.776], [1.617, 4.826, 6.811], [1.595, 8.015, 6.825], [1.586, 1.577, 6.819], [4.808, 8.016, 6.828], [1.602, 3.202, 7.903], [4.809, 3.203, 7.901], [4.822, 6.357, 7.92], [4.792, 0.056, 7.938], [1.614, 6.434, 7.977], [1.578, 9.586, 8.0], [3.187, 3.115, 9.025], [0.022, 3.29, 9.028], [3.248, 6.39, 9.084], [6.401, 6.388, 9.081], [3.21, 0.009, 9.092], [6.353, 0.033, 9.124], [3.263, 4.686, 10.082], [6.316, 1.775, 10.164], [5.946, 7.932, 10.207], [3.666, 8.054, 10.214], [3.042, 1.528, 10.419], [0.128, 4.853, 10.418], [4.708, 3.208, 11.6], [2.463, 6.342, 11.712], [0.615, 0.017, 11.763], [1.481, 3.117, 12.333], [3.612, 9.552, 12.574], [5.784, 6.371, 12.583], [5.787, 1.595, 13.498], [3.69, 4.806, 13.5], [1.553, 7.982, 13.562], [3.535, 2.322, 13.993], [5.712, 8.701, 14.039], [1.412, 5.422, 14.038], [5.765, 3.923, 14.93], [1.498, 0.749, 14.945], [3.645, 7.113, 14.943], [2.564, 3.921, 15.973], [4.675, 0.733, 15.958], [0.42, 7.105, 15.977], [0.367, 2.309, 16.867], [2.503, 8.689, 16.866], [4.647, 5.478, 16.886], [0.47, 4.766, 17.46], [2.588, 1.598, 17.453], [4.739, 7.978, 17.44], [4.691, 3.126, 18.363], [0.401, 9.588, 18.333], [2.547, 6.342, 18.36], [1.489, 3.175, 19.411], [3.595, 9.562, 19.342], [5.765, 6.312, 19.386]]}, "structure_relaxed_in_r2scan": {"lattice_angstrom": [[6.409, 0.0, 0.0], [0.0, 9.614, 0.0], [-0.303, -0.7, 34.068]], "species": ["Si", "Si", "Si", "Si", "Si", "Si", "Hf", "Hf", "Hf", "Hf", "Hf", "Hf", "P", "P", "P", "P", "P", "B", "B", "B", "B", "B", "B", "P", "P", "P", "P", "P", "P", "B", "B", "B", "B", "B", "B", "P", "P", "P", "P", "P", "P", "B", "B", "B", "B", "B", "B", "P", "P", "P", "P", "P", "P", "B", "B", "B", "B", "B", "B", "P", "P", "P", "P", "P", "P", "B", "B", "B", "B", "B", "B", "P", "P", "P", "P", "P", "P", "B", "B", "B", "B", "B", "B", "P", "P", "P", "P", "P", "P", "B", "B", "B", "B", "B", "B", "P", "P", "P", "P", "P", "P", "B", "B", "B", "B", "B", "B", "P", "P", "P", "P", "P", "P", "B", "B", "B", "B", "B", "B", "P", "P", "P", "P", "P", "P", "Hf", "Hf", "Hf", "Hf", "Hf", "Hf", "Si", "Si", "Si", "Si", "Si", "Si", "Hf", "Hf", "Hf", "Hf", "Hf", "Hf", "Si", "Si", "Si", "Si", "Si", "Si", "Hf", "Hf", "Hf", "Hf", "Hf", "Hf"], "cartesian_positions_angstrom": [[3.984, 5.435, -13.839], [1.829, 8.689, -13.87], [6.084, 2.301, -13.801], [6.001, 9.399, -13.366], [3.852, 2.934, -13.233], [1.726, 6.239, -13.179], [3.981, 7.831, -12.469], [1.776, 1.465, -12.4], [6.025, 4.58, -12.217], [2.976, 4.636, -11.351], [4.961, 0.974, -11.284], [0.588, 8.218, -11.225], [2.819, 9.416, -10.737], [4.88, 6.433, -10.377], [1.451, 2.965, -10.255], [4.825, 3.203, -10.156], [1.628, 6.316, -10.022], [5.755, 9.591, -9.145], [3.145, 3.233, -9.079], [6.382, 6.362, -9.024], [3.294, 6.41, -9.033], [3.806, 0.019, -9.039], [6.383, 3.214, -8.998], [6.34, 8.047, -7.993], [6.329, 1.539, -7.989], [3.234, 1.594, -7.974], [3.318, 8.046, -7.958], [3.216, 4.81, -7.903], [-0.022, 4.795, -7.886], [1.613, 8.061, -6.897], [1.583, 1.564, -6.878], [1.598, 4.826, -6.788], [4.792, 1.623, -6.775], [4.801, 4.778, -6.753], [4.824, 7.98, -6.746], [1.594, 3.187, -5.7], [1.603, 6.442, -5.699], [1.605, 0.003, -5.7], [4.805, 3.192, -5.636], [4.81, 6.393, -5.639], [4.806, -0.0, -5.661], [3.201, -0.001, -4.537], [3.192, 3.196, -4.533], [3.198, 6.416, -4.532], [6.414, 0.002, -4.54], [6.414, 3.2, -4.53], [6.419, 6.412, -4.53], [3.205, 1.602, -3.399], [3.205, 4.807, -3.399], [3.205, 8.012, -3.399], [6.409, 1.602, -3.399], [6.409, 4.807, -3.399], [6.409, 8.012, -3.399], [4.807, 8.012, -2.266], [4.807, 1.602, -2.266], [4.807, 4.807, -2.266], [1.602, 8.012, -2.266], [1.602, 1.602, -2.266], [1.602, 4.807, -2.266], [4.807, 9.614, -1.133], [4.807, 3.205, -1.133], [4.807, 6.409, -1.133], [1.602, 9.614, -1.133], [1.602, 3.205, -1.133], [1.602, 6.409, -1.133], [0.0, 6.409, 0.0], [0.0, 0.0, 0.0], [0.0, 3.205, 0.0], [3.205, 6.409, 0.0], [3.205, 0.0, 0.0], [3.205, 3.205, 0.0], [0.0, 8.012, 1.133], [0.0, 1.602, 1.133], [0.0, 4.807, 1.133], [3.205, 8.012, 1.133], [3.205, 1.602, 1.133], [3.205, 4.807, 1.133], [1.602, 4.807, 2.266], [1.602, 8.012, 2.266], [1.602, 1.602, 2.266], [4.807, 4.807, 2.266], [4.807, 8.012, 2.266], [4.807, 1.602, 2.266], [1.602, 6.409, 3.399], [1.602, 0.0, 3.399], [1.602, 3.205, 3.399], [4.807, 6.409, 3.399], [4.807, 0.0, 3.399], [4.807, 3.205, 3.399], [3.199, 3.205, 4.535], [3.206, 6.418, 4.535], [3.205, 0.003, 4.542], [0.008, 3.203, 4.537], [0.0, 6.41, 4.543], [0.0, -0.006, 4.533], [3.2, 4.815, 5.652], [3.205, 8.019, 5.686], [3.203, 1.604, 5.678], [0.007, 4.805, 5.675], [-0.001, 8.014, 5.684], [0.01, 1.591, 5.66], [4.788, 4.797, 6.779], [4.829, 1.615, 6.787], [1.624, 4.819, 6.81], [1.6, 8.017, 6.825], [1.594, 1.585, 6.822], [4.808, 8.022, 6.834], [1.605, 3.205, 7.918], [4.814, 3.207, 7.922], [4.812, 6.37, 7.922], [4.805, 0.055, 7.952], [1.608, 6.429, 7.966], [1.605, 9.593, 7.996], [3.189, 3.097, 9.051], [0.032, 3.32, 9.056], [3.234, 6.38, 9.094], [6.394, 6.385, 9.073], [3.23, 0.007, 9.121], [6.388, 0.044, 9.123], [3.222, 4.676, 10.099], [6.363, 1.788, 10.185], [5.997, 7.954, 10.154], [3.662, 8.04, 10.23], [3.032, 1.518, 10.424], [0.119, 4.902, 10.419], [4.702, 3.185, 11.598], [2.436, 6.321, 11.701], [0.61, -0.001, 11.748], [1.478, 3.119, 12.465], [3.576, 9.528, 12.59], [5.74, 6.352, 12.611], [5.774, 1.559, 13.511], [3.663, 4.792, 13.492], [1.517, 7.935, 13.55], [3.528, 2.32, 14.008], [5.683, 8.694, 14.038], [1.385, 5.44, 14.054], [5.755, 3.909, 14.895], [1.502, 0.713, 14.908], [3.615, 7.099, 14.924], [2.549, 3.919, 15.974], [4.669, 0.716, 15.964], [0.4, 7.115, 15.985], [0.354, 2.296, 16.83], [2.484, 8.68, 16.847], [4.622, 5.478, 16.849], [0.449, 4.767, 17.437], [2.575, 1.586, 17.426], [4.726, 7.972, 17.436], [4.661, 3.12, 18.294], [0.386, 9.584, 18.283], [2.526, 6.323, 18.311], [1.465, 3.166, 19.372], [3.578, 9.562, 19.317], [5.739, 6.299, 19.368]]}}, {"contact_face": "(011)", "contact_strains_percent": [-0.6, -6.6], "area_angstrom2": 41.1, "formula": "B40Hf20P45Si16", "electron_barrier_eV": 1.0, "hole_barrier_eV": 0.94, "interface_energy_J_per_m2": 1.13, "rough_electron_barriers_at_the_semiconductors_upper_and_lower_faces_from_the_field_in_its_middle_eV": [1.17, 0.83], "k_mesh": [4, 4, 1], "largest_force_eV_per_angstrom": 0.053, "relaxation_settled": true, "thickest_mixed_layer_angstrom": 0.0, "contact_atoms": 36, "contact_atoms_over_3.6_angstrom_from_the_semiconductors": 25, "structure_from_the_learned_potential": {"lattice_angstrom": [[6.409, 0.0, 0.0], [0.0, 6.409, 0.0], [1.216, 1.706, 39.554]], "species": ["Hf", "Hf", "Si", "Si", "Si", "Si", "Hf", "Hf", "Hf", "Hf", "P", "P", "P", "P", "B", "B", "B", "B", "P", "P", "P", "P", "B", "B", "B", "B", "P", "P", "P", "P", "B", "B", "B", "B", "P", "P", "P", "P", "B", "B", "B", "B", "P", "P", "P", "P", "B", "B", "B", "B", "P", "P", "P", "P", "B", "B", "B", "B", "P", "P", "P", "P", "B", "B", "B", "B", "P", "P", "P", "P", "B", "B", "B", "B", "P", "P", "P", "P", "B", "B", "B", "B", "P", "P", "P", "P", "B", "B", "B", "B", "P", "P", "P", "P", "P", "Hf", "Hf", "Hf", "Hf", "Si", "Si", "Si", "Si", "Hf", "Hf", "Hf", "Hf", "Si", "Si", "Si", "Si", "Hf", "Hf", "Hf", "Hf", "Si", "Si", "Si", "Si", "Hf", "Hf"], "cartesian_positions_angstrom": [[4.405, 5.306, -14.823], [1.2, 4.306, -14.824], [0.102, 0.231, -13.929], [3.306, 2.972, -13.927], [5.578, 3.46, -13.261], [2.374, 6.151, -13.262], [4.479, 1.187, -12.405], [1.274, 2.017, -12.404], [0.223, 5.173, -11.617], [3.426, 4.442, -11.615], [1.652, 0.262, -10.26], [4.856, 2.941, -10.261], [1.569, 3.233, -10.216], [4.775, 6.379, -10.214], [3.231, 3.224, -9.099], [0.026, 6.392, -9.097], [6.401, 3.199, -9.059], [3.197, 0.008, -9.058], [0.011, 1.588, -7.942], [3.216, 1.619, -7.942], [6.401, 4.806, -7.936], [3.197, 4.808, -7.937], [1.61, 1.593, -6.808], [4.815, 1.614, -6.808], [4.801, 4.824, -6.803], [1.597, 4.791, -6.804], [1.607, -0.008, -5.671], [1.601, 3.195, -5.668], [4.805, 0.01, -5.667], [4.811, 3.214, -5.67], [3.206, 3.204, -4.535], [3.206, 0.0, -4.532], [6.41, 3.206, -4.532], [6.41, 0.002, -4.535], [3.205, 4.807, -3.399], [3.205, 1.602, -3.399], [6.409, 4.807, -3.399], [6.409, 1.602, -3.399], [4.807, 1.602, -2.266], [4.807, 4.807, -2.266], [1.602, 1.602, -2.266], [1.602, 4.807, -2.266], [4.807, 3.205, -1.133], [4.807, 0.0, -1.133], [1.602, 3.205, -1.133], [1.602, 0.0, -1.133], [0.0, 0.0, 0.0], [0.0, 3.205, 0.0], [3.205, 0.0, 0.0], [3.205, 3.205, 0.0], [0.0, 1.602, 1.133], [0.0, 4.807, 1.133], [3.205, 1.602, 1.133], [3.205, 4.807, 1.133], [1.602, 4.807, 2.266], [1.602, 1.602, 2.266], [4.807, 4.807, 2.266], [4.807, 1.602, 2.266], [1.602, 0.0, 3.399], [1.602, 3.205, 3.399], [4.807, 0.0, 3.399], [4.807, 3.205, 3.399], [3.204, 3.204, 4.538], [3.204, -0.0, 4.538], [0.0, 3.204, 4.534], [0.001, -0.002, 4.532], [3.203, 4.806, 5.676], [3.202, 1.602, 5.676], [0.0, 4.807, 5.668], [0.0, 1.599, 5.664], [4.813, 1.6, 6.801], [4.81, 4.805, 6.805], [1.594, 1.602, 6.81], [1.596, 4.807, 6.812], [4.818, 3.198, 7.935], [4.81, 6.409, 7.938], [1.592, 0.001, 7.947], [1.592, 3.203, 7.95], [3.216, 3.196, 9.047], [3.205, 0.004, 9.067], [6.399, 6.409, 9.093], [6.398, 3.206, 9.108], [3.213, 4.788, 10.166], [3.209, 1.616, 10.202], [6.396, 1.592, 10.246], [6.394, 4.818, 10.254], [1.655, 4.769, 11.308], [1.612, 1.626, 11.351], [4.742, 4.803, 11.378], [4.786, 1.624, 11.388], [1.865, 6.392, 12.411], [1.594, 3.213, 12.508], [4.77, 3.22, 12.531], [4.593, 0.039, 12.567], [0.098, 5.969, 13.473], [6.36, 3.693, 14.554], [3.151, 2.851, 14.584], [2.166, 6.064, 15.152], [5.289, 0.605, 15.372], [4.238, 4.668, 16.092], [1.052, 1.92, 16.112], [0.073, 5.186, 16.85], [3.245, 1.418, 16.877], [2.178, 3.814, 17.671], [5.382, 2.81, 17.698], [1.136, 0.61, 18.46], [4.35, 5.997, 18.463], [3.269, 1.986, 19.277], [0.07, 4.628, 19.284], [2.288, 5.19, 20.005], [5.49, 1.42, 20.012], [4.418, 3.815, 20.829], [1.212, 2.798, 20.827], [3.372, 0.61, 21.604], [0.172, 6.003, 21.605], [5.503, 1.99, 22.425], [2.3, 4.621, 22.426], [4.523, 5.183, 23.15], [1.319, 1.432, 23.15], [0.239, 3.807, 23.994], [3.445, 2.807, 23.997]]}, "structure_relaxed_in_r2scan": {"lattice_angstrom": [[6.409, 0.0, 0.0], [0.0, 6.409, 0.0], [1.097, 1.68, 39.581]], "species": ["Hf", "Hf", "Si", "Si", "Si", "Si", "Hf", "Hf", "Hf", "Hf", "P", "P", "P", "P", "B", "B", "B", "B", "P", "P", "P", "P", "B", "B", "B", "B", "P", "P", "P", "P", "B", "B", "B", "B", "P", "P", "P", "P", "B", "B", "B", "B", "P", "P", "P", "P", "B", "B", "B", "B", "P", "P", "P", "P", "B", "B", "B", "B", "P", "P", "P", "P", "B", "B", "B", "B", "P", "P", "P", "P", "B", "B", "B", "B", "P", "P", "P", "P", "B", "B", "B", "B", "P", "P", "P", "P", "B", "B", "B", "B", "P", "P", "P", "P", "P", "Hf", "Hf", "Hf", "Hf", "Si", "Si", "Si", "Si", "Hf", "Hf", "Hf", "Hf", "Si", "Si", "Si", "Si", "Hf", "Hf", "Hf", "Hf", "Si", "Si", "Si", "Si", "Hf", "Hf"], "cartesian_positions_angstrom": [[4.502, 5.313, -14.811], [1.299, 4.3, -14.807], [0.159, 0.237, -13.935], [3.365, 2.966, -13.933], [5.674, 3.427, -13.296], [2.473, 6.185, -13.294], [4.545, 1.174, -12.411], [1.339, 2.029, -12.415], [0.228, 5.142, -11.611], [3.432, 4.469, -11.61], [1.656, 0.239, -10.284], [4.864, 2.964, -10.286], [1.573, 3.24, -10.219], [4.778, 6.371, -10.218], [3.233, 3.247, -9.109], [0.028, 6.366, -9.107], [6.391, 3.192, -9.07], [3.185, 0.011, -9.07], [0.004, 1.578, -7.959], [3.209, 1.626, -7.96], [6.396, 4.795, -7.938], [3.191, 4.817, -7.939], [1.605, 1.593, -6.82], [4.809, 1.611, -6.82], [4.798, 4.823, -6.804], [1.594, 4.79, -6.804], [1.602, -0.007, -5.677], [1.596, 3.195, -5.672], [4.8, 0.009, -5.672], [4.806, 3.212, -5.676], [3.203, 3.2, -4.539], [3.201, 0.001, -4.535], [6.406, 3.204, -4.535], [6.407, 0.004, -4.539], [3.205, 4.807, -3.399], [3.205, 1.602, -3.399], [6.409, 4.807, -3.399], [6.409, 1.602, -3.399], [4.807, 1.602, -2.266], [4.807, 4.807, -2.266], [1.602, 1.602, -2.266], [1.602, 4.807, -2.266], [4.807, 3.205, -1.133], [4.807, 0.0, -1.133], [1.602, 3.205, -1.133], [1.602, 0.0, -1.133], [0.0, 0.0, 0.0], [0.0, 3.205, 0.0], [3.205, 0.0, 0.0], [3.205, 3.205, 0.0], [0.0, 1.602, 1.133], [0.0, 4.807, 1.133], [3.205, 1.602, 1.133], [3.205, 4.807, 1.133], [1.602, 4.807, 2.266], [1.602, 1.602, 2.266], [4.807, 4.807, 2.266], [4.807, 1.602, 2.266], [1.602, 0.0, 3.399], [1.602, 3.205, 3.399], [4.807, 0.0, 3.399], [4.807, 3.205, 3.399], [3.206, 3.207, 4.538], [3.205, 0.002, 4.539], [0.002, 3.207, 4.534], [0.003, 0.002, 4.532], [3.209, 4.81, 5.679], [3.208, 1.606, 5.678], [0.005, 4.812, 5.671], [0.006, 1.604, 5.666], [4.822, 1.605, 6.803], [4.819, 4.812, 6.81], [1.599, 1.609, 6.811], [1.603, 4.814, 6.815], [4.831, 3.204, 7.938], [4.822, 6.42, 7.947], [1.603, 0.011, 7.953], [1.602, 3.211, 7.952], [3.23, 3.206, 9.044], [3.217, 0.018, 9.069], [6.414, 6.417, 9.103], [6.412, 3.211, 9.117], [3.23, 4.799, 10.162], [3.224, 1.633, 10.203], [6.417, 1.6, 10.26], [6.411, 4.825, 10.259], [1.677, 4.785, 11.307], [1.64, 1.638, 11.359], [4.757, 4.832, 11.379], [4.798, 1.639, 11.39], [1.922, 6.397, 12.415], [1.611, 3.231, 12.511], [4.759, 3.243, 12.528], [4.586, 0.056, 12.572], [0.137, 6.006, 13.456], [6.376, 3.668, 14.578], [3.178, 2.86, 14.6], [2.093, 5.983, 15.243], [5.257, 0.577, 15.322], [4.211, 4.659, 16.139], [1.018, 1.894, 16.144], [0.041, 5.161, 16.865], [3.237, 1.394, 16.864], [2.134, 3.794, 17.674], [5.33, 2.765, 17.679], [1.116, 0.583, 18.462], [4.308, 5.971, 18.474], [3.217, 1.97, 19.3], [0.019, 4.59, 19.299], [2.265, 5.165, 20.018], [5.474, 1.397, 20.021], [4.379, 3.799, 20.843], [1.173, 2.763, 20.848], [3.348, 0.595, 21.62], [0.146, 5.967, 21.62], [5.448, 1.962, 22.452], [2.248, 4.601, 22.454], [4.506, 5.168, 23.164], [1.304, 1.398, 23.167], [0.203, 3.783, 24.004], [3.409, 2.781, 24.011]]}}, {"contact_face": "(001)", "contact_strains_percent": [4.4, -5.0], "area_angstrom2": 51.3, "formula": "B45Hf20P50Si20", "electron_barrier_eV": 0.91, "hole_barrier_eV": 1.04, "interface_energy_J_per_m2": 1.88, "k_mesh": [4, 4, 1], "largest_force_eV_per_angstrom": 0.082, "relaxation_settled": true, "thickest_mixed_layer_angstrom": 0.0, "contact_atoms": 40, "contact_atoms_over_3.6_angstrom_from_the_semiconductors": 27, "structure_from_the_learned_potential": {"lattice_angstrom": [[3.205, 6.409, 0.0], [-6.409, 3.205, 0.0], [-3.141, 1.495, 36.082]], "species": ["Si", "Si", "Hf", "Hf", "Hf", "Si", "Si", "Hf", "Hf", "Si", "Hf", "Si", "P", "P", "P", "P", "P", "B", "B", "B", "B", "B", "P", "P", "P", "P", "P", "B", "B", "B", "B", "B", "P", "P", "P", "P", "P", "B", "B", "B", "B", "B", "P", "P", "P", "P", "P", "B", "B", "B", "B", "B", "P", "P", "P", "P", "P", "B", "B", "B", "B", "B", "P", "P", "P", "P", "P", "B", "B", "B", "B", "B", "P", "P", "P", "P", "P", "B", "B", "B", "B", "B", "P", "P", "P", "P", "P", "B", "B", "B", "B", "B", "P", "P", "P", "P", "P", "B", "B", "B", "B", "B", "P", "P", "P", "P", "P", "Hf", "Si", "Hf", "Si", "Hf", "Si", "Si", "Hf", "Hf", "Hf", "Si", "Si", "Si", "Si", "Hf", "Hf", "Hf", "Hf", "Si", "Si", "Si", "Si", "Hf", "Hf", "Hf", "Hf", "Si", "Si"], "cartesian_positions_angstrom": [[-0.974, 5.457, -14.825], [-4.185, 7.038, -14.779], [1.518, 6.43, -14.682], [-1.694, 8.059, -14.67], [-5.31, 4.72, -13.373], [0.317, 4.092, -13.347], [-2.813, 5.663, -13.345], [-2.152, 3.086, -13.208], [-0.461, 6.421, -12.241], [-1.142, 0.9, -12.168], [-3.838, 7.765, -12.096], [-4.524, 2.504, -12.054], [-1.637, 3.631, -10.312], [1.647, 6.175, -10.249], [-4.802, 6.058, -10.222], [-4.794, 3.692, -10.141], [-1.648, 5.919, -10.09], [-0.025, 3.212, -9.141], [0.002, 6.349, -9.088], [-3.182, 3.318, -9.081], [0.006, 0.061, -9.078], [-3.231, 6.326, -9.026], [-3.211, 1.62, -8.039], [-3.172, 8.008, -7.986], [-0.062, 1.64, -7.938], [0.052, 4.775, -7.933], [-3.209, 4.804, -7.828], [-1.584, 8.009, -6.842], [-1.64, 1.61, -6.819], [1.639, 4.804, -6.808], [-4.844, 4.816, -6.778], [-1.57, 4.8, -6.777], [-4.82, 3.197, -5.676], [1.607, 3.211, -5.656], [1.6, 6.413, -5.681], [-1.606, 3.197, -5.659], [-1.58, 6.417, -5.674], [0.008, 6.41, -4.533], [-3.213, 3.206, -4.535], [-3.192, 6.41, -4.536], [-0.006, -0.002, -4.537], [0.0, 3.205, -4.529], [-3.205, 1.602, -3.399], [-3.205, 4.807, -3.399], [-3.205, 8.012, -3.399], [0.0, 1.602, -3.399], [0.0, 4.807, -3.399], [1.602, 4.807, -2.266], [-1.602, 1.602, -2.266], [-1.602, 4.807, -2.266], [-1.602, 8.012, -2.266], [-4.807, 4.807, -2.266], [1.602, 6.409, -1.133], [-1.602, 3.205, -1.133], [-1.602, 6.409, -1.133], [-4.807, 3.205, -1.133], [1.602, 3.205, -1.133], [-3.205, 6.409, 0.0], [0.0, 0.0, 0.0], [0.0, 3.205, 0.0], [0.0, 6.409, 0.0], [-3.205, 3.205, 0.0], [-3.205, 8.012, 1.133], [0.0, 1.602, 1.133], [0.0, 4.807, 1.133], [-3.205, 1.602, 1.133], [-3.205, 4.807, 1.133], [-1.602, 4.807, 2.266], [-1.602, 8.012, 2.266], [-4.807, 4.807, 2.266], [1.602, 4.807, 2.266], [-1.602, 1.602, 2.266], [-1.602, 6.409, 3.399], [-4.807, 3.205, 3.399], [1.602, 3.205, 3.399], [1.602, 6.409, 3.399], [-1.602, 3.205, 3.399], [-0.002, 3.205, 4.533], [-0.001, 6.42, 4.533], [-3.204, 3.203, 4.537], [-3.204, 6.406, 4.532], [0.002, -0.008, 4.535], [-0.009, 4.817, 5.658], [-3.218, 1.608, 5.684], [-3.205, 4.806, 5.667], [-3.19, 8.0, 5.674], [0.003, 1.595, 5.664], [1.601, 4.782, 6.763], [-1.604, 1.63, 6.789], [-4.802, 4.759, 6.803], [-1.607, 4.861, 6.806], [-1.606, 8.002, 6.864], [1.607, 6.394, 7.856], [-4.796, 6.357, 7.886], [-1.597, 3.28, 7.901], [-4.825, 3.182, 8.027], [-1.611, 6.422, 8.057], [0.015, 3.204, 8.982], [-3.146, 3.211, 9.093], [0.086, 6.402, 9.096], [3.106, 6.38, 9.096], [-3.28, 6.417, 9.148], [0.497, 4.752, 10.085], [-0.374, 1.658, 10.135], [-2.726, 1.608, 10.156], [-3.475, 4.798, 10.294], [-3.668, 8.013, 10.302], [-2.086, 2.919, 12.264], [0.332, 4.114, 12.256], [-5.26, 4.738, 12.28], [-2.642, 5.545, 12.305], [-3.678, 7.762, 13.322], [-4.418, 2.4, 13.415], [-1.189, 0.741, 13.456], [-0.482, 6.224, 13.629], [-0.024, 3.132, 14.822], [-3.244, 4.73, 14.825], [-2.524, 2.139, 14.91], [-5.728, 3.735, 14.911], [-0.925, 5.342, 16.091], [-4.111, 6.978, 16.004], [-1.619, 7.95, 16.164], [1.585, 6.349, 16.174], [-2.086, 3.01, 17.436], [-5.296, 4.606, 17.435], [-2.807, 5.62, 17.515], [0.43, 4.002, 17.513], [-4.395, 2.41, 18.706], [-1.183, 0.806, 18.713], [-0.487, 6.21, 18.79], [-3.685, 7.827, 18.772], [-3.222, 4.74, 20.048], [-0.018, 3.135, 20.047], [-2.519, 2.154, 20.173], [-5.714, 3.763, 20.206]]}, "structure_relaxed_in_r2scan": {"lattice_angstrom": [[3.205, 6.409, 0.0], [-6.409, 3.205, 0.0], [-3.11, 1.537, 36.133]], "species": ["Si", "Si", "Hf", "Hf", "Hf", "Si", "Si", "Hf", "Hf", "Si", "Hf", "Si", "P", "P", "P", "P", "P", "B", "B", "B", "B", "B", "P", "P", "P", "P", "P", "B", "B", "B", "B", "B", "P", "P", "P", "P", "P", "B", "B", "B", "B", "B", "P", "P", "P", "P", "P", "B", "B", "B", "B", "B", "P", "P", "P", "P", "P", "B", "B", "B", "B", "B", "P", "P", "P", "P", "P", "B", "B", "B", "B", "B", "P", "P", "P", "P", "P", "B", "B", "B", "B", "B", "P", "P", "P", "P", "P", "B", "B", "B", "B", "B", "P", "P", "P", "P", "P", "B", "B", "B", "B", "B", "P", "P", "P", "P", "P", "Hf", "Si", "Hf", "Si", "Hf", "Si", "Si", "Hf", "Hf", "Hf", "Si", "Si", "Si", "Si", "Hf", "Hf", "Hf", "Hf", "Si", "Si", "Si", "Si", "Hf", "Hf", "Hf", "Hf", "Si", "Si"], "cartesian_positions_angstrom": [[-1.003, 5.418, -14.855], [-4.225, 7.009, -14.811], [1.485, 6.394, -14.711], [-1.739, 8.018, -14.698], [-5.361, 4.661, -13.452], [0.281, 4.049, -13.341], [-2.866, 5.63, -13.363], [-2.195, 3.026, -13.274], [-0.493, 6.41, -12.27], [-1.164, 0.878, -12.162], [-3.9, 7.749, -12.106], [-4.578, 2.487, -12.055], [-1.644, 3.632, -10.269], [1.677, 6.198, -10.224], [-4.801, 6.068, -10.18], [-4.793, 3.697, -10.116], [-1.643, 5.926, -10.081], [-0.026, 3.221, -9.125], [0.017, 6.36, -9.101], [-3.194, 3.316, -9.062], [0.022, 0.069, -9.057], [-3.227, 6.339, -9.012], [-3.21, 1.62, -8.022], [-3.164, 8.015, -7.972], [-0.056, 1.648, -7.925], [0.056, 4.787, -7.931], [-3.204, 4.811, -7.824], [-1.581, 8.012, -6.831], [-1.637, 1.615, -6.812], [1.64, 4.805, -6.807], [-4.839, 4.827, -6.773], [-1.566, 4.806, -6.776], [-4.816, 3.205, -5.674], [1.61, 3.215, -5.65], [1.602, 6.414, -5.678], [-1.606, 3.204, -5.658], [-1.578, 6.418, -5.669], [0.009, 6.411, -4.531], [-3.211, 3.208, -4.533], [-3.192, 6.411, -4.533], [-0.003, -0.002, -4.536], [-0.001, 3.206, -4.527], [-3.205, 1.602, -3.399], [-3.205, 4.807, -3.399], [-3.205, 8.012, -3.399], [0.0, 1.602, -3.399], [0.0, 4.807, -3.399], [1.602, 4.807, -2.266], [-1.602, 1.602, -2.266], [-1.602, 4.807, -2.266], [-1.602, 8.012, -2.266], [-4.807, 4.807, -2.266], [1.602, 6.409, -1.133], [-1.602, 3.205, -1.133], [-1.602, 6.409, -1.133], [-4.807, 3.205, -1.133], [1.602, 3.205, -1.133], [-3.205, 6.409, 0.0], [0.0, 0.0, 0.0], [0.0, 3.205, 0.0], [0.0, 6.409, 0.0], [-3.205, 3.205, 0.0], [-3.205, 8.012, 1.133], [0.0, 1.602, 1.133], [0.0, 4.807, 1.133], [-3.205, 1.602, 1.133], [-3.205, 4.807, 1.133], [-1.602, 4.807, 2.266], [-1.602, 8.012, 2.266], [-4.807, 4.807, 2.266], [1.602, 4.807, 2.266], [-1.602, 1.602, 2.266], [-1.602, 6.409, 3.399], [-4.807, 3.205, 3.399], [1.602, 3.205, 3.399], [1.602, 6.409, 3.399], [-1.602, 3.205, 3.399], [-0.001, 3.204, 4.531], [-0.001, 6.418, 4.532], [-3.204, 3.206, 4.536], [-3.205, 6.407, 4.532], [0.002, -0.006, 4.533], [-0.006, 4.816, 5.655], [-3.217, 1.61, 5.679], [-3.203, 4.808, 5.669], [-3.195, 8.002, 5.672], [0.002, 1.596, 5.663], [1.6, 4.783, 6.766], [-1.604, 1.629, 6.783], [-4.803, 4.764, 6.802], [-1.602, 4.857, 6.802], [-1.607, 8.003, 6.853], [1.607, 6.4, 7.853], [-4.796, 6.36, 7.889], [-1.598, 3.277, 7.897], [-4.821, 3.181, 8.011], [-1.607, 6.422, 8.036], [0.011, 3.208, 8.984], [-3.149, 3.203, 9.091], [0.085, 6.404, 9.088], [3.113, 6.38, 9.084], [-3.269, 6.411, 9.136], [0.489, 4.758, 10.085], [-0.362, 1.65, 10.113], [-2.747, 1.601, 10.152], [-3.455, 4.797, 10.277], [-3.649, 8.014, 10.273], [-2.125, 2.94, 12.252], [0.312, 4.099, 12.262], [-5.234, 4.735, 12.279], [-2.637, 5.565, 12.29], [-3.698, 7.739, 13.351], [-4.429, 2.391, 13.377], [-1.196, 0.737, 13.442], [-0.496, 6.211, 13.634], [-0.038, 3.11, 14.845], [-3.237, 4.738, 14.82], [-2.539, 2.137, 14.918], [-5.717, 3.743, 14.93], [-0.917, 5.348, 16.085], [-4.108, 6.985, 16.006], [-1.619, 7.955, 16.156], [1.597, 6.362, 16.173], [-2.095, 2.984, 17.44], [-5.294, 4.595, 17.456], [-2.808, 5.602, 17.55], [0.42, 3.979, 17.551], [-4.402, 2.389, 18.694], [-1.189, 0.782, 18.696], [-0.492, 6.188, 18.798], [-3.689, 7.811, 18.78], [-3.22, 4.749, 20.08], [-0.006, 3.148, 20.07], [-2.512, 2.159, 20.186], [-5.71, 3.772, 20.232]]}}], "notes_on_the_results": {"notes": ["in cells 1, 2 and 3 the two interfaces together are rich in the semiconductor's anions, as the search could choose among a face's endings and add atoms; a real contact with fewer to draw on could have another barrier", "the search could add or remove atoms at the chemical potentials given, as if from a reservoir, and the interface energy includes what that gained; had the two crystals been their only source, with pure elements left over, the same cells would give 2.31 J/m², or less if those elements reacted in turn"]}, "run_times": ["structure search with the learned potential PET-MAD, 3 runs (121 to 155 atoms): 730 to 895 s each on 16 vCPUs (AMD EPYC).", "r²SCAN relaxation in our DFT code, 3 runs (121 to 155 atoms): 64 to 186 s each on 16 vCPUs (AMD EPYC, Intel Xeon).", "r²SCAN single point in our DFT code (155 atoms): 855 s on 16 vCPUs (AMD EPYC).", "r²SCAN single point in our DFT code, 2 runs (121 to 135 atoms): 109 to 127 s each on 16 vCPUs (AMD EPYC, Intel Xeon)."]}